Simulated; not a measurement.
{"formula": "V2Co5GaB2", "space_group": "P4/mbm", "property": "relaxed structure and formation energy", "method": {"name": "r²SCAN", "program": "dft", "known_error": "On magnetic metals in our tests, it missed measured formation enthalpies by 0.08 eV per atom and volumes by 2% on average. Its competing phases and elements may have used any of our builds. Put on one zero, their energies agreed within 0.13 meV per atom in nine of ten, but about one magnetic run in fifty ended in another state."}, "notes": ["A learned potential took the relaxation's first steps, and DFT finished it. No distortion of lower symmetry was looked for, except any that an order of spins or orbitals brings, so the crystal may be unstable against one.", "The hull is built from a list of measured and predicted phases of these elements, in the same method. Most of those were relaxed by a learned potential and then loosely by DFT, which in a few left the potential's cell as it was.", "In our tests the cohesive energies of 22 transition metals missed by 0.4 eV per atom on average, and a compound carries its elements' errors in proportion.", "The states at the Fermi level are averaged over about 0.1 eV.", "A label such as Co1 counts that element's sites, in the structure's order.", "Our list of phases has no other structure of this formula, so none was compared.", "r²SCAN puts the magnetic metals Cr, Fe and Co too low in energy beside many of their compounds, so one that has been made can seem unstable, most of all where that element is among its competing phases. In our tests, the formation energies of CoSb, Co₂P, Zr₂Co, HfCo₂, FeGe, FeSi and Cr₃Si lay about 0.1 to 0.2 eV per atom above measured ones, but those of Pt's alloys with Cr or Fe (CrPt₃, FePt, FePt₃ and Fe₃Pt) lay about as far below.", "r²SCAN can give a metal moments that are too large, or that the real one lacks, and can choose the wrong order."], "structure": {"cell": {"a": 8.458, "c": 2.822}, "sites": [["V", "4g", 0.1763, 0.6763, 0], ["Co", "2c", 0, 0.5, 0.5], ["Co", "8j", 0.0691, 0.2193, 0.5], ["Ga", "2a", 0, 0, 0], ["B", "4g", 0.377, 0.877, 0]], "relaxed_in": "r²SCAN", "before_relaxation": {"source": "a calculated one from the Alexandria database", "space_group": "P4/mbm", "cell": {"a": 8.428, "c": 2.899}, "sites": [["V", "4g", 0.1756, 0.6756, 0], ["Co", "2c", 0, 0.5, 0.5], ["Co", "8j", 0.0697, 0.2195, 0.5], ["Ga", "2a", 0, 0, 0], ["B", "4g", 0.3779, 0.8779, 0]]}}, "values": {"formation_energy_eV_per_atom": -0.305, "energy_above_hull_meV_per_atom": 99, "cohesive_energy_eV_per_atom": 5.13, "band_gap_eV": 0.0, "states_at_fermi_level_per_eV_per_atom": 0.88, "unenhanced_sommerfeld_coefficient_mJ_per_K2_per_mol_of_atoms": 2.08, "density_g_per_cm3": 8.03, "volume_Å3_per_atom": 10.09, "magnetic_order": "ferromagnetic", "kind_of_order_is_decided_in_this_method": true, "net_moment_μB_per_formula_unit": 4.24, "dimensions_of_bonding": 3, "is_polar": false, "nearest_neighbours_Å": {"Co–B": 1.99, "Co–Ga": 2.4, "V–B": 2.4}, "neighbours": {"V": "3 B (1 at 2.40 and 2 at 2.57 Å), 10 Co (2 at 2.54, 4 at 2.60 and 4 at 2.66 Å) and 2 V at 2.82 Å", "Co1": "4 B at 2.04 Å, 4 Co at 2.44 Å and 4 V at 2.54 Å", "Co2": "2 B at 1.99 Å (90° apart), 2 Ga at 2.40 Å, 6 Co at 2.44 to 2.82 Å and 4 V (2 at 2.60 and 2 at 2.66 Å)", "Ga": "8 Co at 2.40 Å [cube]", "B": "6 Co (4 at 1.99 and 2 at 2.04 Å) and 3 V (1 at 2.40 and 2 at 2.57 Å)"}, "shortest_distances_of_other_pairs_Å": {"Ga–Ga": 2.82, "V–Ga": 3.12}, "lowest_mixture_of_other_formulas": [{"formula": "VB", "space_group": "Cmcm", "share_of_atoms": 0.4, "formation_energy_eV_per_atom": -0.917, "structure_is_from": "the Materials Project"}, {"formula": "Co", "share_of_atoms": 0.4}, {"formula": "CoGa", "space_group": "Pm-3m", "share_of_atoms": 0.2, "formation_energy_eV_per_atom": -0.189, "structure_is_from": "the Materials Project"}], "energy_above_that_mixture_meV_per_atom": 99}, "notes_on_the_results": {"notes": ["The formation energy is relative to bcc V, ferromagnetic fcc Co (lower in r²SCAN than its usual form), α-Ga and α-rhombohedral B."]}, "run_times": {"relaxation_and_ground_state": ["The learned potential PET-OMat, first guess at the structure, which DFT may not use (20 atoms): 8 s on 4 vCPUs (Intel Xeon).", "r²SCAN single point, 2 runs (20 atoms): 21 s (224 k-points, light settings) and 53 s (40 k-points, spin-polarised) on 4 vCPUs (Intel Xeon).", "r²SCAN single point, 22 runs (spin-polarised): from 18 s (20 atoms, 224 k-points, light settings) to 5.3 min (40 atoms, 128 k-points, light settings) on 16 vCPUs, summing to 25 min.", "r²SCAN relaxation, 3 runs (spin-polarised): from 32 s (20 atoms, 224 k-points, 5 steps) to 2.9 min (40 atoms, 175 k-points, 6 steps) on 16 vCPUs, summing to 4.1 min.", "r²SCAN single point with band energies, 3 runs (20 atoms, 450 k-points, spin-polarised): from 44 s (bands at 21 k-points) to 62 s (bands at 47 k-points) on 16 vCPUs (Intel Xeon), summing to 2.7 min.", "Together these used 8.5 vCPU-hours."]}}